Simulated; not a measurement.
{"formula": "CuPdPtSe4", "space_group": "Imma", "property": "band gap", "method": {"name": "HSE06, without phonons or spin–orbit coupling, but for the values that name the coupling", "program": "dft", "known_error": "In our tests HSE06 closed several narrow gaps, of up to 0.3 eV, and an optical one of 0.75 eV. A zero can also be false where the real crystal has a lower symmetry."}, "notes": ["The calculation keeps the crystal's symmetry, so it could miss a gap that needs orbitals or charges to order, or atoms to pair."], "values": {"band_gap_eV": 0.0, "band_gap_with_spin_orbit_eV": 0.0}, "structure": {"cell": {"a": 7.318, "b": 7.449, "c": 10.533}, "sites": [["Cu", "4e", 0, 0.25, 0.6346], ["Pd", "4c", 0.25, 0.25, 0.25], ["Pt", "4a", 0, 0, 0], ["Se", "8h", 0, 0.0153, 0.2388], ["Se", "8i", 0.2335, 0.25, 0.0064]], "relaxed_in": "r²SCAN", "starting_structure": "a calculated one from the Alexandria database"}, "ground_state": {"method": "r²SCAN", "program": "dft", "energy_above_hull_meV_per_atom": 26, "band_gap_eV": 0.0, "band_gap_with_spin_orbit_eV": 0.0, "magnetic_order": "none"}, "notes_on_the_results": {"notes": ["When HSE06 is made self-consistent with spin–orbit coupling, there is still no gap."]}, "run_times": {"this_property": ["HSE06 single point with band energies (14 atoms, 4×4×4 k-mesh, bands at 3 k-points): 56 s on 16 vCPUs (AMD EPYC).", "HSE06 single point (14 atoms, 4×4×4 k-mesh): 41 s on 16 vCPUs (Intel Xeon).", "r²SCAN+SOC single point with band energies (14 atoms, 5×5×5 k-mesh, with a search for the band edges over many further k-points): 32 s on 16 vCPUs (AMD EPYC).", "HSE06+SOC single point with band energies (14 atoms, 4×4×4 k-mesh, bands at 2 k-points): 5.0 min on 32 vCPUs (AMD EPYC).", "Together these used 3.2 vCPU-hours."]}}